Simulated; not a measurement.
{"formula": "Tl5I2Br3", "space_group": "C2/m", "property": "band gap", "method": {"name": "HSE06, without phonons or spin–orbit coupling, but for the values that name the coupling", "program": "dft", "known_error": "In our tests on ten halides of Tl or Pb, HSE06 without spin–orbit coupling missed the measured gap by 0.3 eV on average, either way."}, "notes": ["The change that spin–orbit coupling makes to the gap is from HSE06 made self-consistent with it.", "In our tests on five halides of Tl or Pb, HSE06's gap with the coupling was 0.4 to 1.0 eV narrower than the measured one.", "Coordinates of k are in the reciprocal axes of the conventional cell."], "structure": {"cell": {"a": 17.116, "b": 4.635, "c": 11.994, "beta": 126.41}, "sites": [["Tl", "2a", 0, 0, 0], ["Tl", "4i", 0.0963, 0, 0.4216], ["Tl", "4i", 0.2878, 0, 0.1976], ["I", "4i", 0.3458, 0, 0.7376], ["Br", "2d", 0, 0.5, 0.5], ["Br", "4i", 0.1166, 0, 0.8651]], "relaxed_in": "r²SCAN+rVV10", "starting_structure": "a calculated one from the Alexandria database"}, "values": {"band_gap_eV": 2.58, "gap_type": "indirect, but nearly direct", "valence_top_at": "zone-boundary point k = (1, 0, −0.5)", "conduction_bottom_at": "zone-boundary point k = (0, 0, 0.5)", "least_direct_gap_eV": 2.59, "least_direct_gap_at": "zone-boundary point k = (0, 0, 0.5)", "band_gap_with_spin_orbit_eV": 2.33, "gap_type_with_spin_orbit": "direct, or nearly so", "least_direct_gap_with_spin_orbit_eV": 2.33}, "ground_state": {"method": "r²SCAN+rVV10", "program": "dft", "energy_above_hull_meV_per_atom": 41, "band_gap_eV": 2.26, "band_gap_with_spin_orbit_eV": 2.01, "magnetic_order": "none"}, "run_times": {"this_property": ["HSE06 single point with band energies, 2 runs (10 atoms): 22 s (16 k-points, bands at 2 k-points) and 24 s (24 k-points, bands at 1 k-point) on 16 vCPUs (Intel Xeon).", "HSE06+SOC single point with band energies (10 atoms, 16 k-points, bands at 2 k-points): 84 s on 32 vCPUs (Intel Xeon).", "Together these used 57 vCPU-minutes."]}}